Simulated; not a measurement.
{"formula": "Zn2Al7", "space_group": "P-31m", "property": "orbital make-up of the electronic states", "method": {"name": "r²SCAN, with Löwdin's projections of the states", "program": "our DFT code", "known_error": "In our tests on 61 crystals, our DFT code and VASP agreed within 0.05 eV on a centre and 1 point on a share nine times in ten, but another choice of orbitals often changes a share by 10 to 60% of itself, and typically moves a centre by 0.1 eV, or by 0.3 for an early metal's d and 0.7 for a metal's p."}, "notes": ["Our DFT code projects the states on free atoms' orbitals, made orthogonal by Löwdin's method, and our own script averages over energy, so counts and shares are approximate.", "A shell's centre is the mean energy of the middle 80% of its filled states, over all its element's atoms, and its marks are the means around their 10% and 90% points. Its count includes its share of the bonds, so a formally empty shell has one too.", "In our tests against measurement (in arXiv:1505.05245 and arXiv:2007.11150), r²SCAN put the d states of Zn and Cd 1.6 to 3.2 eV too high.", "Energies are from the Fermi level, and states are counted down to −17 eV. A shell may have gaps between its marks, so its centre is a mean and needn't be a level. Weight in a distant band can pull a mark far out, and the centre too.", "Densities of states are of both spins, and are converged to about 5%, except beside narrow peaks and in dips. Those at the Fermi level are averaged over about 0.1 eV, so beside a steep edge they take in its tail."], "caution": "Some of these results are doubtful; see the notes after them.", "structure": {"cell": {"a": 4.885, "c": 6.838}, "sites": [["Zn", "2c", "1/3", "2/3", 0], ["Al", "1a", 0, 0, 0], ["Al", "6k", 0.3347, 0, 0.3321]], "relaxed_in": "r²SCAN", "starting_structure": "a calculated one from the Alexandria database"}, "values": {"filled_shells": {"Zn 3d": {"electrons_per_atom": 9.9, "centre_eV": -7.94, "lower_mark_eV": -8.3, "upper_mark_eV": -7.5}, "Al 3p": {"electrons_per_atom": 2.3, "centre_eV": -4.53, "lower_mark_eV": -9.0, "upper_mark_eV": -0.9}}, "states_at_the_fermi_level_per_eV_per_atom": 0.35, "mean_states_per_eV_per_atom_in_ranges_from_the_fermi_level": {"−1.5 to 0 eV": 0.33, "−0.3 to 0 eV": 0.36, "0 to 0.3 eV": 0.34, "0 to 1.5 eV": 0.37}, "shares_at_the_fermi_level_percent": {"Al 3p": 59, "Zn 3d": 1, "the rest": 40}, "states_at_the_fermi_level_per_eV_per_atom_of_its_element": {"Zn 3d": 0.017, "Al 3p": 0.27}}, "ground_state": {"method": "r²SCAN", "program": "our DFT code", "energy_above_hull_meV_per_atom": 27, "magnetic_order": "none"}, "notes_on_the_results": {"notes": ["Within 1.5 eV of the Fermi level the density of states, per eV and atom and averaged over about 0.1 eV, is highest (0.40) at +1.05 eV. Within 1.5 eV of the Fermi level it is lowest (0.30) at −1.35 eV.", "The rest of the states lies in shells that aren't named, such as most elements' outer s, or in no orbital, as between the atoms. At the Fermi level it is so large that the named shells are a poor description. Most metals' empty p shells aren't projected on, so their neighbours' counts and shares take in part of that weight."]}, "run_times": {"this_property": ["Our DFT code, r²SCAN single point with density of states (9 atoms, 405 k-points, 2,560-point k-mesh for the density of states): 9 s on 16 vCPUs (AMD EPYC)."]}}